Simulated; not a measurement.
{"formula": "SrCu4F12", "space_group": "Im-3", "property": "relaxed structure and formation energy", "method": {"name": "r²SCAN", "program": "dft", "known_error": "On oxides and halides in our tests, it missed measured formation enthalpies by 0.07 eV per atom and volumes by 1% on average. Its competing phases and elements may have used any of our builds. Put on one zero, their energies agreed within 0.13 meV per atom in nine of ten, but about one magnetic run in fifty ended in another state."}, "notes": ["A learned potential took the relaxation's first steps, and DFT finished it. No distortion of lower symmetry was looked for, except any that an order of spins or orbitals brings, so the crystal may be unstable against one.", "The hull is built from a list of measured and predicted phases of these elements, in the same method. Most of those were relaxed by a learned potential and then loosely by DFT, which in a few left the potential's cell as it was.", "In our tests the cohesive energies of 22 transition metals missed by 0.4 eV per atom on average, and a compound carries its elements' errors in proportion.", "The formation energy is relative to fcc Sr (ferromagnetic in r²SCAN, unlike the real metal; the moments lower that metal by about 8 meV per Sr atom), fcc Cu and F₂ molecules.", "Without a U, r²SCAN can turn an insulating oxide or halide with moments into a metal.", "r²SCAN can give a metal moments that are too large, or that the real one lacks, and can choose the wrong order."], "caution": "Some of these results are doubtful; see the notes after them.", "values": {"formation_energy_eV_per_atom": -2.184, "energy_above_hull_meV_per_atom": 0, "cohesive_energy_eV_per_atom": 3.83, "band_gap_eV": 0.0, "states_at_fermi_level_per_eV_per_atom": 0.08, "unenhanced_sommerfeld_coefficient_mJ_per_K2_per_mol_of_atoms": 0.19, "density_g_per_cm3": 4.24, "volume_Å3_per_atom": 13.13, "magnetic_order": "antiferromagnetic", "kind_of_order_is_decided_in_this_method": true, "net_moment_μB_per_formula_unit": 0.0, "dimensions_of_bonding": 3, "is_polar": false, "nearest_neighbours_Å": {"Cu–F": 1.93, "Sr–F": 2.61}, "neighbours": {"Sr": "12 F at 2.61 Å", "Cu": "6 F at 1.93 Å [CuF₆ octahedron, angles 86 to 94°]", "F": "2 Cu at 1.93 Å (163° apart) and 1 Sr at 2.61 Å"}, "shortest_distances_of_other_pairs_Å": {"Sr–Cu": 3.31, "Cu–Cu": 3.82}, "lowest_mixture_of_other_formulas": [{"formula": "CuF3", "space_group": "R-3c", "share_of_atoms": 0.471, "formation_energy_eV_per_atom": -1.662, "structure_is_from": "our own calculations"}, {"formula": "SrCuF4", "space_group": "I4/mcm", "share_of_atoms": 0.353, "formation_energy_eV_per_atom": -3.055, "structure_is_from": "the Materials Project"}, {"formula": "CuF2", "space_group": "P2_1/c", "share_of_atoms": 0.176, "formation_energy_eV_per_atom": -1.833, "structure_is_from": "the Materials Project"}], "energy_above_that_mixture_meV_per_atom": 0}, "structure": {"cell": {"a": 7.642}, "sites": [["Sr", "2a", 0, 0, 0], ["Cu", "8c", 0.25, 0.25, 0.25], ["F", "24g", 0, 0.215, 0.2648]], "relaxed_in": "r²SCAN", "before_relaxation": {"source": "a calculated one from the Open Quantum Materials Database", "space_group": "Im-3", "cell": {"a": 7.597}, "sites": [["Sr", "2a", 0, 0, 0], ["Cu", "8c", 0.25, 0.25, 0.25], ["F", "24g", 0, 0.2358, 0.2485]]}}, "notes_on_the_results": {"notes": ["The states at the Fermi level are averaged over about 0.1 eV. Its bands overlap so little that this average may be what gives it most of them, so they and the Sommerfeld coefficient are only rough.", "Through its 12 F, Sr shares faces with 8 Cu. Through its 6 F, Cu shares faces with 2 Sr, and corners with 6 Cu (Cu–F–Cu 163°).", "No other structure of this formula was found to lie lower.", "In its magnetic order, a distortion strains the crystal by up to 2.5% and shifts atoms by up to 0.04 Å, which is averaged out in the structure that is given. Before that averaging, Cu has 6 F (4 at 1.91 and 2 at 1.98 Å).", "Any gap is under 0.05 eV, as the valence and conduction bands touch or nearly do."]}, "run_times": {"relaxation_and_ground_state": ["The learned potential PET-MAD, first guess at the structure, which DFT may not use (17 atoms): 11 s on 4 vCPUs (AMD EPYC).", "r²SCAN single point, 5 runs (17 atoms): from 6 s (5×5×5 k-mesh, light settings) to 19 s (5×5×5 k-mesh, spin-polarised, light settings) on 4 vCPUs (AMD EPYC), summing to 62 s.", "r²SCAN single point, 7 runs (spin-polarised): from 7 s (17 atoms, 5×5×5 k-mesh, light settings) to 28 s (17 atoms, 500 k-points) on 16 vCPUs (AMD EPYC), summing to 92 s.", "r²SCAN relaxation, 2 runs (17 atoms, spin-polarised): 19 s (6×6×6 k-mesh, 8 steps) and 24 s (5×5×5 k-mesh, 6 steps) on 16 vCPUs (AMD EPYC).", "r²SCAN single point with band energies, 3 runs (17 atoms, 500 k-points, spin-polarised): from 33 s (bands at 75 k-points) to 60 s (bands at 282 k-points) on 16 vCPUs (AMD EPYC), summing to 2.2 min.", "Together these used 77 vCPU-minutes."]}}